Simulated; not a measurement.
{"formula": "Y2CuSn3", "space_group": "Fmmm", "property": "electric field gradients and quadrupole couplings", "method": {"name": "r²SCAN", "program": "dft", "known_error": "In our tests on 74 crystals, 83 quadrupole couplings of various elements lay typically 10% from the measured ones, and within 25% four times in five, though small ones can be far off."}, "notes": ["The gradients are for atoms at rest. Vzz is the tensor's principal value of largest size. A coupling is the size of eQVzz/h, for the isotope's tabulated quadrupole moment Q (Stone, IAEA, INDC(NDS)-0833, 2021). A site's number counts its element's sites in the structure's order.", "Spin–orbit coupling is left out, which can move the gradients at and beside Sn. In our tests it moved some heavy elements' by next to nothing, and Bi's in Bi₂Se₃ by over half."], "caution": "Some of these results are doubtful; see the notes after them.", "values": {"sites": {"Y1": {"Vzz_1e21_V_per_m2": 1.27, "asymmetry": 0.5}, "Y2": {"Vzz_1e21_V_per_m2": 1.3, "asymmetry": 0.04}, "Cu": {"Vzz_1e21_V_per_m2": -0.88, "asymmetry": 0.58, "Vzz_axis": "along a", "isotope": "63Cu", "quadrupole_coupling_size_MHz": 4.68, "highest_NQR_line_MHz": 2.47}, "Sn1": {"Vzz_1e21_V_per_m2": 14.6, "asymmetry": 0.67}, "Sn2": {"Vzz_1e21_V_per_m2": 11.6, "asymmetry": 0.74}}}, "structure": {"cell": {"a": 8.257, "b": 9.056, "c": 15.719}, "sites": [["Y", "8f", 0.25, 0.25, 0.25], ["Y", "8g", 0.2385, 0, 0], ["Cu", "8i", 0, 0, 0.329], ["Sn", "8i", 0, 0, 0.1725], ["Sn", "16m", 0, 0.2283, 0.4122]], "relaxed_in": "r²SCAN", "starting_structure": "a guess, made by putting other elements into a known structure and scaling its cell"}, "ground_state": {"method": "r²SCAN", "program": "dft", "energy_above_hull_meV_per_atom": 155, "magnetic_order": "none"}, "notes_on_the_results": {"notes": ["At Cu, a coarser mesh of k-points changes the gradient by 6%.", "By Löwdin's projections, Cu's d orbitals hold 9.76 electrons, and dxy + dx²−y² − (dxz + dyz)/2 − dz² is −0.08, with z along the axis of Vzz. These counts move charge from anions to cations, so they compare only between sites with like neighbours, and to about 0.03 electron. A positive imbalance makes Vzz more positive, but uneven p orbitals, which aren't counted, often outweigh it.", "At Y1, Y2, Sn1 and Sn2, a coarser mesh of k-points may change the gradient by up to a quarter, or by 0.04 × 10²¹ V/m² where it is small."]}, "run_times": {"this_property": ["r²SCAN single point with electric field gradients (12 atoms, 720 k-points): 20 s on 16 vCPUs (AMD EPYC).", "r²SCAN single point with electric field gradients (12 atoms, 288 k-points): 34 s on 4 vCPUs (AMD EPYC).", "r²SCAN single point (12 atoms, 288 k-points): 50 s on 4 vCPUs (AMD EPYC).", "Together these used 11 vCPU-minutes."]}}